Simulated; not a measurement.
{"formula": "La2Ir2Al3", "space_group": "C2/m", "property": "plasma frequency and Fermi velocity", "method": {"name": "r²SCAN", "program": "Our DFT code and BoltzTraP2 26.3.1", "known_error": "In our tests on 28 metals, its plasma frequencies missed the measured ones by 13% in the median and were mostly too high, most of all in the magnets Fe and FeSn, at 1.7 and 2.6 times the measured."}, "notes": ["BoltzTraP2 interpolated the bands from 1024 irreducible k-points. The sums over the Fermi surface are at 300 K, without spin–orbit coupling. The plasma frequency is Drude's, unscreened. All electrons are taken to have one mean free path λ, which isn't calculated. Correlations that make electrons heavier are left out."], "values": {"plasma_frequency_eV": 3.68, "rms_fermi_velocity_1e5_m_per_s": 4.77, "resistivity_times_mean_free_path_1e-16_ohm_m2": 18.6, "lowest_plasma_frequency_eV": 2.76, "highest_plasma_frequency_eV": 4.42, "resistivity_times_mean_free_path_along_best_axis_1e-16_ohm_m2": 13.9, "resistivity_times_mean_free_path_along_worst_axis_1e-16_ohm_m2": 30.3}, "structure": {"cell": {"a": 10.888, "b": 4.156, "c": 7.372, "beta": 118.45}, "sites": [["La", "4i", 0.36, 0, 0.2357], ["Ir", "4i", 0.3696, 0, 0.7924], ["Al", "2a", 0, 0, 0], ["Al", "4i", 0.153, 0, 0.4329]], "relaxed_in": "r²SCAN", "starting_structure": "a calculated one from the Alexandria database"}, "ground_state": {"method": "r²SCAN", "program": "our DFT code", "energy_above_hull_meV_per_atom": 15, "magnetic_order": "none"}, "repeats": [{"of": "a sum over the Fermi surface", "report": ["Fermi surface at 300 K, on the structure that our DFT code relaxed, by BoltzTraP2 on VASP's bands in r²SCAN without spin–orbit coupling.", "The plasma frequency is 4.42 eV along b, 3.67 at 3° from c and 2.75 at 3° from the normal to the bc plane, with a root mean square of 3.68. The root-mean-square velocity is 4.77 × 10⁵ m/s. On its own k-mesh and at 300 K, this sum has 0.48 states per eV and atom at the Fermi level.", "With one mean free path for all electrons, the resistivity times that path is 13.9 × 10⁻¹⁶ Ω m² along b, 17.7 along c and 30.4 normal to the bc plane, with a harmonic mean of 18.6.", "Each run chooses its own uniform k-mesh, which here has 3,872 points, so part of any difference from another run may be the mesh's."], "run_times": {"this_calculation": ["BoltzTraP2, band interpolation and Boltzmann transport, 3 runs (7 atoms, 5 bands): from 4 s (144 irreducible k-points) to 6 s (1,024 irreducible k-points) on 4 vCPUs (AMD EPYC), summing to 14 s."]}}], "notes_on_the_results": {"notes": ["The plasma frequency is 4.42 eV along b, 3.67 at 3° from c and 2.76 at 3° from the normal to the bc plane, with a root mean square of 3.68. On their own k-mesh, these sums have 0.48 states per eV and atom at the Fermi level.", "The resistivity times λ is 13.9 × 10⁻¹⁶ Ω m² along b, 17.7 along c and 30.3 normal to the bc plane, with a harmonic mean of 18.6."]}, "run_times": {"this_property": ["Our DFT code, r²SCAN single point with band energies, 5 runs (7 atoms, 288 k-points): from 9 s (bands at 144 k-points) to 16 s (bands at 1,024 k-points) on 16 vCPUs (AMD EPYC), summing to 60 s.", "BoltzTraP2, band interpolation and Boltzmann transport, 3 runs (7 atoms, 5 bands): from 4 s (144 irreducible k-points) to 7 s (1,024 irreducible k-points) on 4 vCPUs (AMD EPYC), summing to 15 s.", "Together these used 17 vCPU-minutes."]}}